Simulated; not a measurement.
{"material": "amorphous SiO₂/largely crystalline HfO₂ with an oxide layer of 75% Y and 25% Mg", "family": "dipole layers between amorphous silica and largely crystalline hafnia", "design": {"dopant": "Mg", "codopant": "Y", "share": 75}, "added_cations_1e14_per_cm2": {"Mg": 1.81, "Y": 5.44}, "method": "Learned potentials made this structure. NEP89 quenched the two films, and PET-MAD relaxed them, and then, with every mass set to 25 u, melted the middle of the stack at 5000 K, held it at 3200 K for 4.5 ps, cooled it to 1400 K in 9 ps and then to 100 K, and relaxed it. r²SCAN in our DFT code at 500 eV (PAW, Γ point, dipole correction) then relaxed it for up to 12 steps, towards 0.12 eV/Å. Atoms tagged 0 stayed where the potentials put them, and those tagged 2 moved as one body. The undoped stacks' and crystalline oxides' values were calculated beforehand in our DFT code, with the same PAW files. A threshold shift is the vacuum step of a blank, which is the same stack with a layer of HfO₂, less this stack's.", "check_against_measurements": {"summary": "This method missed its check against measured shifts twice. At first, against the stack with no layer, only three of La, Al, Y, Mg and Sc had the right sign, where four were asked. The blank was brought in after that, and Ti, Ta, Sr and three lanthanides were tried, the last with Y standing in for them in the melt. Differences between layers were then 0.32 V off (root mean square), where 0.25 was allowed and predicting no change gives 0.44. Against the blank, ten of the 11 shifts were too negative, and two of the three measured as positive weren't reproduced. The most negative shift was about twice the largest reported for it, and for the four new elements with negative measured shifts, differences were no better than predicting none. So the check supports a large change's direction, and not its size. Most measured doses are unknown, and two values are inferred from abstracts. The other elements, and the gap, thickness and energy, are unchecked.", "properties": {"threshold shift": {"bar": "missed, with differences between layers 0.32 V off, where 0.25 was allowed and predicting no change gives 0.44, and two of three measured positive shifts not reproduced", "least_change_taken_as_resolved": "0.75 V"}}}, "limits": "There is no silicon channel, gate metal or fixed charge, and the layer was put at the interface by hand. The potentials have no explicit long-range electrostatics. PET-MAD's energies favour large dipoles more than r²SCAN's do, so it probably exaggerates differences between layers. The slab's free faces can set its gap. The melt's height is fixed by an assumed volume for each oxide, which the added thickness mostly repeats.", "zero_of_the_shifts": "The blank only adds HfO₂ to HfO₂, which should shift nothing, yet its vacuum step lies 0.26 ± 0.05 V from that of the stack with no layer, for an unknown cause. So the zero of these shifts is unsure by about that much, and those from the blank were mostly more negative than the measured ones.", "cells": 127, "threshold_shift_V": {"mean": -0.417, "standard_error": 0.074}, "added_thickness_angstrom": {"mean": 2.298, "standard_error": 0.022}, "slab_gap_r2SCAN_plus_HSE06_opening_eV": {"mean": 5.001, "standard_error": 0.051}, "energy_per_cation_from_crystalline_oxide_eV": {"mean": -0.009, "standard_error": 0.032}, "single_cells_shifts_V": [0.26, -1.65, -1.06, -0.08, -0.8, 0.91, 0.48, 0.3, 0.03, -0.91, -0.05, -1.15, -0.52, 1.11, -0.26, -0.15, 0.23, -1.28, -0.82, 0.05, -1.42, -0.21, 0.05, -0.22, -0.6, -0.39, -0.83, -1.66, -0.73, -0.89, 0.32, -0.32, -2.04, 0.43, -1.75, -1.03, 0.95, -1.12, -1.28, -1.72, -0.73, 0.43, -0.79, -0.49, -0.16, 0.82, -0.75, 0.24, -1.98, -0.28, -0.94, 0.74, 0.79, -0.15, -0.2, -0.64, -1.51, -0.18, -1.81, -1.45, 0.98, 0.34, 0.1, 0.34, -1.38, -0.41, -0.69, -2.21, -0.56, 0.24, -0.01, -1.23, 1.24, -1.07, -0.25, -1.03, -0.03, -1.24, -2.02, 0.35, -0.75, -0.24, 0.25, -0.19, -0.77, -0.88, 0.21, -0.11, -0.04, -0.26, -3.03, 1.03, 0.68, -0.44, 0.24, 1.2, -1.01, -1.27, -0.27, -0.4, -0.01, -0.68, 0.19, 0.02, -1.09, -1.34, -0.05, -0.12, -1.16, -1.06, -1.38, -0.44, -0.14, 1.36, -0.57, 0.51, -0.68, -0.26, -1.41, 0.07, -1.24, -0.37, -0.92, 0.34, 0.53, 1.72, -1.28], "report": "Means over 127 cells, each ± its standard error. Of its oxygens, 54% also bind Si and 51% Hf. Its depths have a standard deviation of 2.4 Å.\nY: effective coordination number 5.2, with Y–O bonds of 2.26 Å. Of its oxygens, 48% also bind Si and 59% Hf. Its depths have a standard deviation of 1.9 Å.\nAgainst the stack with no layer, Si–O–Si bridges change by −3.0 ± 0.2 a cell, and oxygens on just one Si by +6.0 ± 0.4. Against the blank, whose HfO₂ itself opens about two bridges, they change by −0.9 ± 0.2 and +1.9 ± 0.4.\nThickness added to the stack with no layer: +2.30 ± 0.02 Å. The melt was held 2.42 Å taller, by an assumed 33.4 Å³ for each added cation with its oxygen, so this thickness mostly repeats an input.\nGap of the whole slab: 5.00 ± 0.05 eV, against 5.09 in the blank. It is r²SCAN's mean of 3.92 eV, plus the 1.08 eV that HSE06 adds in 4 of the cells.\nIn r²SCAN the highest filled state lies 95% on O, with 29% in the two unmelted outer layers. In r²SCAN the lowest empty state lies 47% on O, 42% on Hf, 6% on Si, with 61% in the two unmelted outer layers. A state's shares are as our DFT code divides it among the atoms, and another division would give other shares.\nEnergy to take in a cation from MgO (space group 225, relaxed in r²SCAN in VASP) and Y₂O₃ (space group 206, relaxed in r²SCAN in VASP): −0.01 ± 0.03 eV. It includes what the fast quench leaves in the glass.\nr²SCAN's root mean square force on the melted atoms was 0.18 eV/Å before it relaxed them. The largest force left in a cell has a median of 0.10 eV/Å, and is at most 1.47.", "run_times": ["melt and quench of 2 cells with the learned potential PET-MAD, 64 runs (163 atoms): 2,088 to 6,359 s each on 4 vCPUs (AMD EPYC, Intel Xeon).", "r²SCAN relaxation in our DFT code, 127 runs (163 atoms): 118 to 863 s each on 16 vCPUs (AMD EPYC, Intel Xeon).", "HSE06 single point in our DFT code, 4 runs (163 atoms): 732 to 803 s each on 16 vCPUs (AMD EPYC, Intel Xeon)."]}